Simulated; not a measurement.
{"formula": "Sc8Mo", "space_group": "I4/mmm", "property": "electric field gradients and quadrupole couplings", "method": {"name": "r²SCAN", "program": "dft", "known_error": "In our tests on 74 crystals, none a known magnet or with a U, 83 quadrupole couplings lay typically 10% from the measured ones, but small ones can be far off, and in four salts with nearly degenerate d orbitals Fe's Mössbauer splittings were mostly 1.6 to 3 times too large."}, "notes": ["The gradients are for atoms at rest. Vzz is the tensor's principal value of largest size. A coupling is the size of eQVzz/h, for the isotope's tabulated quadrupole moment Q (Stone, IAEA, INDC(NDS)-0833, 2021). A site's number counts its element's sites in the structure's order.", "The gradients are those of the magnetic state, whose order, uneven filling of the orbitals or slight distortion can give a site a gradient or an asymmetry that the structure's symmetry forbids. Where it makes a site's atoms differ, the largest is given. An NQR line leaves out the hyperfine field of that order, which would split it.", "The remaining notes are on the crystal's structure and ground state.", "r²SCAN can give a metal moments that are too large, or that the real one lacks, and can choose the wrong order."], "caution": "Some of these results are doubtful; see the notes after them.", "structure": {"cell": {"a": 9.428, "c": 4.705}, "sites": [["Sc", "8h", 0.3436, 0.3436, 0], ["Sc", "8i", 0.3182, 0, 0], ["Mo", "2a", 0, 0, 0]], "relaxed_in": "r²SCAN", "starting_structure": "a calculated one from the Alexandria database"}, "values": {"sites": {"Sc1": {"Vzz_1e21_V_per_m2": -2.18, "asymmetry": 0.8, "Vzz_axis": "along c", "isotope": "45Sc", "quadrupole_coupling_size_MHz": 11.6, "highest_NQR_line_MHz": 2.32}, "Sc2": {"Vzz_1e21_V_per_m2": -1.08, "asymmetry": 0.02, "Vzz_axis": "at right angles to c (towards a neighbouring Mo)", "isotope": "45Sc", "quadrupole_coupling_size_MHz": 5.77, "highest_NQR_line_MHz": 1.24}, "Mo": {"Vzz_1e21_V_per_m2": -5.47, "asymmetry": 0.0, "isotope": "95Mo", "quadrupole_coupling_size_MHz": 2.91, "highest_NQR_line_MHz": 0.872}}}, "ground_state": {"method": "r²SCAN", "program": "dft", "energy_above_hull_meV_per_atom": 141, "magnetic_order": "antiferromagnetic", "kind_of_order_is_decided_in_this_method": false}, "notes_on_the_results": {"notes": ["At Mo, a coarser mesh of k-points may change the gradient by up to a quarter, or by 0.04 × 10²¹ V/m² where it is small.", "Where the asymmetry is near 1, Vzz's sign and axis say little.", "The remaining notes are on the crystal's structure and ground state.", "The magnetic order is undecided, since the lowest states are too close to rank with confidence."]}, "run_times": {"this_property": ["r²SCAN single point with electric field gradients, 3 runs (18 atoms, spin-polarised): from 68 s (448 k-points) to 6.0 min (216 k-points) on 16 vCPUs, summing to 8.7 min."]}}